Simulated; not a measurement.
{"formula": "Ni2NbAl", "space_group": "Fm-3m", "property": "relaxed structure and ground state", "method": {"name": "r²SCAN+rVV10", "program": "dft", "in_general": "The crystal is relaxed with density functional theory in a plane-wave PAW code, using r²SCAN+rVV10, with spin. That is r²SCAN, a meta-GGA functional, with the nonlocal rVV10 term for dispersion forces. DFT starts from a learned potential's guess (PET-MAD or PET-OMat) where that lies near the starting structure, and from the starting structure too where the guess goes far. A few collinear magnetic orders are tried wherever a moment survives, and the relaxation keeps the starting symmetry unless such an order lowers it. All this is at 0 K, for perfectly ordered crystals, without zero-point energy, spin–orbit coupling or a Hubbard U."}, "structure": {"cell": {"a": 5.934}, "sites": [["Ni", "8c", 0.25, 0.25, 0.25], ["Nb", "4a", 0, 0, 0], ["Al", "4b", 0.5, 0.5, 0.5]], "relaxed_in": "r²SCAN+rVV10", "starting_structure": "a calculated one from the Materials Project", "before_relaxation": {"space_group": "Fm-3m", "cell": {"a": 5.961}, "sites": [["Ni", "8c", 0.25, 0.25, 0.25], ["Nb", "4a", 0, 0, 0], ["Al", "4b", 0.5, 0.5, 0.5]]}}, "values": {"volume_Å3_per_atom": 13.06, "density_g_per_cm3": 7.54, "formation_energy_eV_per_atom": -0.445, "cohesive_energy_eV_per_atom": 5.53, "band_gap_eV": 0.0, "magnetic_order": "none"}, "notes_on_the_results": {"notes": ["Relaxed Ni₂NbAl: space group Fm-3m, 4 atoms in the primitive cell, 13.06 Å³ per atom, 7.54 g/cm³", "Neighbours: Ni has 4 Al at 2.57 Å, 4 Nb at 2.57 Å and 6 Ni at 2.97 Å. Nb has 8 Ni at 2.57 Å and 6 Al at 2.97 Å. Al has 8 Ni at 2.57 Å and 6 Nb at 2.97 Å.", "Formation energy: −0.445 eV per atom, from ferromagnetic fcc Ni (space group Fm-3m), bcc Nb (space group Im-3m) and fcc Al (space group Fm-3m).", "Cohesive energy: 5.53 eV per atom, from free atoms. The elements' own are Ni 4.91, Nb 6.77, Al 3.74. The calculated values leave out spin–orbit coupling, which lowers the cohesive energy of this crystal by 0.06 eV per atom, to 5.47. That estimate has only the changes in the elements' own cohesive energies.", "Magnetism: no moments. No lower state came from starting with parallel or opposed spins.", "Band gap (r²SCAN+rVV10): none, so it is a metal. The density of states at the Fermi level, averaged over about 0.1 eV, is 0.54 per eV per atom."]}, "run_times": {"this_calculation": ["r²SCAN+rVV10 single point, 15 runs: from 3 s (4 atoms, 864 k-points, light settings) to 13 s (8 atoms, 432 k-points, spin-polarised, light settings) on 4 vCPUs (AMD EPYC), summing to 1.8 min.", "r²SCAN+rVV10 single point (8 atoms, 432 k-points, spin-polarised, light settings): 8 s on 16 vCPUs (Intel Xeon).", "r²SCAN+rVV10 relaxation (4 atoms, 9×9×9 k-mesh, 5 steps): 6 s on 4 vCPUs (AMD EPYC).", "r²SCAN+rVV10 relaxation (4 atoms, 16×16×16 k-mesh, 5 steps): 11 s on 16 vCPUs (AMD EPYC).", "r²SCAN+rVV10 single point with band energies (4 atoms, 1,024 k-points, bands at 145 k-points): 6 s on 4 vCPUs (AMD EPYC).", "Together these used 13 vCPU-minutes."]}}